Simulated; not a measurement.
{"formula": "Zr4SiC2", "space_group": "Cmcm", "property": "orbital make-up of the electronic states", "method": {"name": "r²SCAN, with Löwdin's projections of the states", "program": "our DFT code", "known_error": "In our tests on 61 crystals, our DFT code and VASP agreed within 0.05 eV on a centre and 1 point on a share nine times in ten, but another choice of orbitals often changes a share by 10 to 60% of itself, and typically moves a centre by 0.1 eV, or by 0.3 for an early metal's d and 0.7 for a metal's p."}, "notes": ["Our DFT code projects the states on free atoms' orbitals, made orthogonal by Löwdin's method, and our own script averages over energy, so counts and shares are approximate.", "A shell's centre is the mean energy of the middle 80% of its filled states, over all its element's atoms, and its marks are the means around their 10% and 90% points. Its count includes its share of the bonds, so a formally empty shell has one too.", "Energies are from the Fermi level, and states are counted down to −17 eV. A shell may have gaps between its marks, so its centre is a mean and needn't be a level. Weight in a distant band can pull a mark far out, and the centre too.", "Densities of states are of both spins, and are converged to about 5%, except beside narrow peaks and in dips. Those at the Fermi level are averaged over about 0.1 eV, so beside a steep edge they take in its tail.", "The rest of the states lies in shells that aren't named, such as most elements' outer s, or in no orbital, as between the atoms. Most metals' empty p shells aren't projected on, so their neighbours' counts and shares take in part of that weight."], "structure": {"cell": {"a": 3.446, "b": 11.239, "c": 11.703}, "sites": [["Zr", "4a", 0, 0, 0], ["Zr", "4c", 0, 0.4285, 0.25], ["Zr", "8f", 0, 0.2646, 0.6089], ["Si", "4c", 0, 0.108, 0.25], ["C", "8f", 0, 0.3636, 0.0612]], "relaxed_in": "r²SCAN", "starting_structure": "a calculated one from the Alexandria database"}, "values": {"filled_shells": {"Zr 4d": {"electrons_per_atom": 2.9, "centre_eV": -2.39, "lower_mark_eV": null, "upper_mark_eV": -0.4}, "Si 3p": {"electrons_per_atom": 3.1, "centre_eV": -2.65, "lower_mark_eV": -4.3, "upper_mark_eV": -1.4}, "C 2p": {"electrons_per_atom": 3.3, "centre_eV": -2.9, "lower_mark_eV": -4.3, "upper_mark_eV": -1.9}}, "states_at_the_fermi_level_per_eV_per_atom": 0.44, "mean_states_per_eV_per_atom_in_ranges_from_the_fermi_level": {"−1.5 to 0 eV": 0.44, "−0.3 to 0 eV": 0.52, "0 to 0.3 eV": 0.41, "0 to 1.5 eV": 0.38}, "shares_at_the_fermi_level_percent": {"Zr 4d": 78, "C 2p": 8, "Si 3p": 7, "the rest": 7}, "states_at_the_fermi_level_per_eV_per_atom_of_its_element": {"Zr 4d": 0.6, "Si 3p": 0.21, "C 2p": 0.12}}, "ground_state": {"method": "r²SCAN", "program": "our DFT code", "energy_above_hull_meV_per_atom": 58, "magnetic_order": "none"}, "notes_on_the_results": {"notes": ["Part of Zr 4d lies far down, among the s bands, which pull its lower mark down to −7.0 eV, so that isn't given as a value.", "Within 1.5 eV of the Fermi level the density of states, per eV and atom and averaged over about 0.1 eV, is highest (0.61) at −0.35 eV. It stays above half of that from −1.18 to +0.42 eV. Within 1.5 eV of the Fermi level it is lowest (0.12) at the lower end of that range."]}, "run_times": {"this_property": ["Our DFT code, r²SCAN single point with density of states (14 atoms, 363 k-points, 2,400-point k-mesh for the density of states): 47 s on 16 vCPUs (AMD EPYC)."]}}